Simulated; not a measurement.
{"formula": "B6O", "space_group": "R-3m", "property": "lattice thermal conductivity", "of": {"temperature_K": 600}, "method": {"name": "the phonons' Boltzmann equation with three-phonon, four-phonon and isotope scattering, and wave-like tunnelling between branches, on forces from r²SCAN", "program": "The DFT code, phono3py 4.13 and FourPhonon 1.3, with our own scripts for the force constants", "known_error": "In our test of r²SCAN near 300 K on 44 crystals that are bonded in three dimensions, it lay typically 13% above single crystals' measured values and 50% above polycrystals', and one in ten was off by a factor of 2."}, "notes": ["The conductivity is a mean over directions, for the perfect lattice as it is at 0 K, whether or not that survives to this temperature.", "The force constants were fitted to the forces in 86 randomly displaced supercells, with Born charges found by perturbation theory with r²SCAN.", "The strongest bonds set the cubic forces' share, which says little of a loosely held atom.", "The carriers' medians are weighted by the heat that each mode carries, and that of the free path needn't be the product of the other two. These medians follow whichever modes still carry the heat, so more scattering can raise them.", "Branches are counted from the lowest at each wavevector.", "The phonons' mesh has 729 wavevectors, and a listed mode's share of the heat is that of all its equivalent wavevectors together. The modes nearest Γ also stand for the longer waves that the mesh misses, so their shares, and those of the lowest frequencies, depend on the mesh.", "Tunnelling between branches is in the conductivity, and is left out of the shares of the heat and of the medians.", "The grains' walls are taken to scatter every phonon. The values by axis within one grain have the bulk crystal's tunnelling.", "An element's sites are numbered in the order in which the structure lists them.", "Wavevectors q are in the reciprocal axes of the conventional cell.", "The remaining notes are on the crystal's structure and ground state.", "The gap in r²SCAN is typically 20 to 30% too narrow, by our tests."], "structure": {"cell": {"a": 5.372, "c": 12.28}, "sites": [["B", "18h", 0.1105, 0.8895, 0.3875], ["B", "18h", 0.1581, 0.8419, 0.1404], ["O", "6c", 0, 0, 0.1218]], "relaxed_in": "r²SCAN", "starting_structure": "a measured one from the Crystallography Open Database"}, "values": {"conductivity_W_per_m_K": 77, "conductivity_by_axis_W_per_m_K": {"a": 84, "b": 84, "c": 64}, "isotopically_pure_conductivity_W_per_m_K": 84, "conductivity_in_100_nm_grains_W_per_m_K": 35, "conductivity_by_axis_within_one_100_nm_grain_W_per_m_K": {"a": 38, "b": 38, "c": 29}, "frequency_below_which_heat_is_carried_in_100_nm_grains_cm-1": {"50%": 276, "90%": 611}, "percent_of_heat_by_the_lowest_three_branches_in_100_nm_grains": 64, "lattice_thermal_diffusivity_mm2_per_s": 18, "isochoric_heat_capacity_MJ_per_m3_K": 4.31, "heat_carriers": {"median_free_path_nm": 140, "median_speed_km_per_s": 8.2, "median_lifetime_ps": 14, "percent_of_heat_capacity_that_carries_half_the_heat": 0.65}, "frequency_below_which_heat_is_carried_cm-1": {"50%": 185, "90%": 454}, "percent_of_heat_by_frequency_cm-1": {"0 to 100": 13, "100 to 200": 39, "200 to 300": 25, "300 to 400": 9, "400 to 500": 6, "500 to 600": 3, "600 to 700": 3, "over 700": 2}, "percent_of_heat_by_branch": {"1": 27, "2": 29, "3": 27, "4": 3, "5": 2, "6": 3, "7 to 42": 10}, "modes_that_carry_the_most_heat": [{"branch": 3, "at": "q = (1/9, 0, 0)", "equivalent_wavevectors": 6, "frequency_cm-1": 122, "speed_km_per_s": 15, "lifetime_ps": 41, "percent_of_heat": 6.7}, {"branch": 1, "at": "q = (1/9, 0, 0)", "equivalent_wavevectors": 6, "frequency_cm-1": 67, "speed_km_per_s": 8.3, "lifetime_ps": 100, "percent_of_heat": 5.2}, {"branch": 2, "at": "q = (1/9, 0, 0)", "equivalent_wavevectors": 6, "frequency_cm-1": 76, "speed_km_per_s": 9.5, "lifetime_ps": 65, "percent_of_heat": 4.2}, {"branch": 3, "at": "q = (1/9, 0, 1/3)", "equivalent_wavevectors": 6, "frequency_cm-1": 163, "speed_km_per_s": 13, "lifetime_ps": 24, "percent_of_heat": 2.9}, {"branch": 3, "at": "q = (0, 1/9, 1/3)", "equivalent_wavevectors": 6, "frequency_cm-1": 157, "speed_km_per_s": 13, "lifetime_ps": 25, "percent_of_heat": 2.8}, {"branch": 1, "at": "q = (0, 1/9, 1/3)", "equivalent_wavevectors": 6, "frequency_cm-1": 113, "speed_km_per_s": 9.2, "lifetime_ps": 39, "percent_of_heat": 2.3}, {"branch": 3, "at": "q = (1/9, 1/9, 1/3)", "equivalent_wavevectors": 12, "frequency_cm-1": 228, "speed_km_per_s": 13, "lifetime_ps": 12, "percent_of_heat": 2.1}, {"branch": 1, "at": "q = (1/9, 0, 1/3)", "equivalent_wavevectors": 6, "frequency_cm-1": 101, "speed_km_per_s": 8.4, "lifetime_ps": 43, "percent_of_heat": 2.1}], "heat_capacity_weighted_anharmonic_linewidth_percent_of_frequency": 0.37, "cubic_forces_at_classical_thermal_displacements_percent_of_harmonic": 16, "four_phonon_percent_of_heat_carrying_phonons_scattering": 3, "tunnelling_percent_of_conductivity": 1}, "ground_state": {"method": "r²SCAN", "program": "dft", "energy_above_hull_meV_per_atom": 0, "magnetic_order": "none"}, "notes_on_the_results": {"notes": ["The conductivity would be 4% higher without four-phonon scattering, and unchanged in the relaxation-time approximation.", "Our own correction for the longest sound waves, which phono3py's mesh samples poorly, gives 15% of the conductivity.", "By the fitted force constants, the lowest optical mode at Γ is 383 cm⁻¹, moving the atoms mostly along c, with 94% of its kinetic energy on O; and the lowest mode of the waves that double the cell, at q = (0, 1/2, 1), is 272 cm⁻¹, with 54% of its kinetic energy on O and 46% on B (24% on B1 and 21% on B2).", "A separate calculation of its harmonic spectrum, by frozen waves, found no imaginary mode at its own wavevectors."]}, "run_times": {"this_property": ["Drawing of randomly displaced supercells: 2 s on 4 vCPUs (AMD EPYC).", "r²SCAN single point, 40 runs: from 5 s (70 atoms, 9 k-points) to 11 s (70 atoms, 16 k-points) on 16 vCPUs, summing to 4.7 min.", "r²SCAN single point, 50 runs: from 7 s (42 atoms, 12 k-points) to 21 s (56 atoms, 12 k-points) on 4 vCPUs (AMD EPYC), summing to 11 min.", "r²SCAN DFPT permittivity and Born charges with their ground state (14 atoms, 175 k-points, further k-points of its own for the field's response): 17 s on 4 vCPUs (Intel Xeon 6975P-C).", "phono3py and FourPhonon, phonon Boltzmann transport with three-phonon scattering and randomly sampled four-phonon processes, after a fit of force constants to given forces (14 atoms, 729 three-phonon q-points): 5.9 min on 16 vCPUs (AMD EPYC).", "Together these used 3.6 vCPU-hours."]}}